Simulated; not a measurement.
{"formula": "Ca2YMg", "space_group": "P4mm", "property": "magnetic moments under pressure", "method": {"name": "r²SCAN, from cells of slightly less and more volume with the shape and atoms relaxed, at 0 K", "program": "dft", "known_error": "In our tests of r²SCAN on three strongly magnetic metals, the net moment's fall with pressure was within 12% of the measured one in two of them, but three times too small in YFe₂, and in 29 crystals whose d ln m/d ln V was 1 or more, another meta-GGA found no magnetic order in half, and typically differed by a factor of two in the rest."}, "notes": ["The remaining notes are on the crystal's structure and ground state.", "r²SCAN can give a metal moments that are too large, or that the real one lacks, and can choose the wrong order."], "caution": "Some of these results are doubtful; see the notes after them.", "structure": {"cell": {"a": 3.837, "c": 9.491}, "sites": [["Ca", "1a", 0, 0, 0], ["Ca", "1b", 0.5, 0.5, 0.3095], ["Y", "1a", 0, 0, 0.5848], ["Mg", "1b", 0.5, 0.5, 0.7812]], "relaxed_in": "r²SCAN", "starting_structure": "a calculated one from the Alexandria database"}, "values": {"log_moment_slope_with_log_volume": 0.13, "hydrostatic_bulk_modulus_GPa": 25.8}, "ground_state": {"method": "r²SCAN", "program": "dft", "energy_above_hull_meV_per_atom": 54, "magnetic_order": "antiferromagnetic"}, "notes_on_the_results": {"notes": ["With 2% less and more volume (steps of 0.02 in ln V), and the shape and atoms relaxed, in the same magnetic order, the pressure changes by +0.54 and −0.50 GPa, which is a bulk modulus of 25.8 GPa. Each 1% of volume changes a by 0.32% and c by 0.37%.", "The integral of the spin density's size, which is 0.32 μB per atom, changes by −0.27% when squeezed and by +0.24% when stretched, so d ln m/d ln V is 0.13.", "Its elastic constants didn't settle whether the structure is mechanically stable, and these results are for it with its symmetry kept.", "The remaining notes are on the crystal's structure and ground state.", "In its magnetic order, a distortion shifts atoms by up to 0.02 Å, which is averaged out in the structure that is given."]}, "run_times": {"this_property": ["r²SCAN relaxation in a fixed cell, 8 runs (16 atoms, 160 k-points, spin-polarised): from 70 s (1 step) to 5.3 min (4 steps) on 16 vCPUs (Intel Xeon), summing to 22 min."]}}